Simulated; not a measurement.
{"formula": "Cs2Pd(SeO3)2", "space_group": "C2/m", "property": "spin–orbit splittings at the band edges", "method": {"name": "r²SCAN with spin–orbit coupling", "program": "dft", "known_error": "In our tests on 11 semiconductors with no atom heavier than tellurium, r²SCAN's split-off energies were typically 5% under the measured ones (in Carrier and Wei, arXiv:cond-mat/0403409), while its gaps are usually too narrow, and its spin splittings have had only one test against measurement (Sakano et al., arXiv:1205.3005)."}, "notes": ["The bands, and so the gap, were made self-consistent with spin–orbit coupling, with no atom moved.", "The crystal has an inversion, which with time reversal keeps every level twofold, so no band's spins are split.", "Coordinates of k are in the reciprocal axes of the conventional cell.", "The remaining notes are on the crystal's structure and ground state.", "In our tests on compounds of Rh, Ir, Pd, Pt or Au with oxygen or a halogen, the gap in r²SCAN was typically 30 to 50% narrower than HSE06's, which may itself be too wide."], "values": {"r²SCAN_gap_without_the_coupling_eV": 1.9, "r²SCAN_gap_with_the_coupling_eV": 1.89, "valence_top_at": "near k = (0.96, 0.46, −0.5)", "conduction_bottom_at": "near k = (0.96, 0.46, −0.5)", "valence_spin_splitting_meV": 0, "valence_spin_splitting_coefficient_α_eV_Å": 0, "conduction_spin_splitting_meV": 0, "conduction_spin_splitting_coefficient_α_eV_Å": 0}, "structure": {"cell": {"a": 13.66, "b": 5.375, "c": 7.608, "beta": 121.32}, "sites": [["Cs", "4i", 0.1994, 0, 0.7244], ["Pd", "2a", 0, 0, 0], ["Se", "4i", 0.471, 0, 0.7006], ["O", "4i", 0.3872, 0, 0.1527], ["O", "8j", 0.0804, 0.2487, 0.231]], "relaxed_in": "r²SCAN", "starting_structure": "a calculated one from the Alexandria database"}, "ground_state": {"method": "r²SCAN", "program": "dft", "energy_above_hull_meV_per_atom": 52, "magnetic_order": "none"}, "notes_on_the_results": {"notes": ["Without the coupling, neither edge is a threefold level that lies clear of the other bands, so no split-off energy is given."]}, "run_times": {"this_property": ["r²SCAN+SOC single point with band energies (11 atoms, 45 k-points, with a search for the band edges over many further k-points): 8 s on 16 vCPUs (AMD EPYC)."]}}